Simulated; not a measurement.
{"formula": "YNi2Sb2", "space_group": "P4/nmm", "property": "orbital make-up of the electronic states", "method": {"name": "r²SCAN, with Löwdin's projections of the states", "program": "our DFT code", "known_error": "In our tests on 61 crystals, our DFT code and VASP agreed within 0.05 eV on a centre and 1 point on a share nine times in ten, but another choice of orbitals often changes a share by 10 to 60% of itself, and typically moves a centre by 0.1 eV, or by 0.3 for an early metal's d and 0.7 for a metal's p."}, "notes": ["Our DFT code projects the states on free atoms' orbitals, made orthogonal by Löwdin's method, and our own script averages over energy, so counts and shares are approximate.", "A shell's centre is the mean energy of the middle 80% of its filled states, over all its element's atoms, and its marks are the means around their 10% and 90% points. Its count includes its share of the bonds, so a formally empty shell has one too.", "Energies are from the Fermi level, and states are counted down to −12 eV, or −17 for Y 4d, Sb 5s and Sb 5p. A shell may have gaps between its marks, so its centre is a mean and needn't be a level. Weight in a distant band can pull a mark far out, and the centre too.", "Densities of states are of both spins, and are converged to about 5%, except beside narrow peaks and in dips. Those at the Fermi level are averaged over about 0.1 eV, so beside a steep edge they take in its tail.", "The rest of the states lies in shells that aren't named, such as most elements' outer s, or in no orbital, as between the atoms. Most metals' empty p shells aren't projected on, so their neighbours' counts and shares take in part of that weight.", "The d shell of Y is wide enough to take in part of the neighbours' states, so its weight in the filled states and at the Fermi level can be too high.", "These states are calculated without spin–orbit coupling, which would split Sb 5p."], "caution": "The crystal's structure or ground state is in some doubt; see the notes after the results.", "structure": {"origin_choice": 2, "cell": {"a": 4.396, "c": 9.929}, "sites": [["Y", "2c", 0.25, 0.25, 0.2346], ["Ni", "2a", 0.75, 0.25, 0], ["Ni", "2c", 0.25, 0.25, 0.6261], ["Sb", "2b", 0.75, 0.25, 0.5], ["Sb", "2c", 0.25, 0.25, 0.8733]], "relaxed_in": "r²SCAN", "starting_structure": "a calculated one from the Open Quantum Materials Database"}, "values": {"filled_shells": {"Y 4d": {"electrons_per_atom": 2.2, "centre_eV": -2.73, "lower_mark_eV": -8.2, "upper_mark_eV": -0.4}, "Ni 3d": {"electrons_per_atom": 9.0, "centre_eV": -2.09, "lower_mark_eV": -3.7, "upper_mark_eV": -0.9}, "Sb 5s": {"electrons_per_atom": 1.6, "centre_eV": -10.33, "lower_mark_eV": -12.2, "upper_mark_eV": -5.0}, "Sb 5p": {"electrons_per_atom": 3.6, "centre_eV": -4.18, "lower_mark_eV": -6.7, "upper_mark_eV": -1.3}}, "states_at_the_fermi_level_per_eV_per_atom": 0.39, "mean_states_per_eV_per_atom_in_ranges_from_the_fermi_level": {"−1.5 to 0 eV": 0.73, "−0.3 to 0 eV": 0.48, "0 to 0.3 eV": 0.37, "0 to 1.5 eV": 0.32}, "shares_at_the_fermi_level_percent": {"Ni 3d": 43, "Sb 5p": 25, "Y 4d": 23, "Sb 5s": 3, "the rest": 6}, "states_at_the_fermi_level_per_eV_per_atom_of_its_element": {"Y 4d": 0.44, "Ni 3d": 0.43, "Sb 5s": 0.03, "Sb 5p": 0.24}}, "ground_state": {"method": "r²SCAN", "program": "our DFT code", "energy_above_hull_meV_per_atom": 93, "magnetic_order": "none"}, "notes_on_the_results": {"notes": ["Within 1.5 eV of the Fermi level the density of states, per eV and atom and averaged over about 0.1 eV, is highest (1.48) at the lower end of that range. Within 1.5 eV of the Fermi level it is lowest (0.26) at +1.00 eV.", "The remaining notes are on the crystal's structure and ground state.", "Learned potentials relaxed some other structures of this formula and put them higher, and DFT didn't calculate them, so one may still be lower."]}, "run_times": {"this_property": ["Our DFT code, r²SCAN single point with density of states (10 atoms, 256 k-points, 1,575-point k-mesh for the density of states): 13 s on 16 vCPUs (AMD EPYC)."]}}